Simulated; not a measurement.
{"formula": "RbKCeBr6", "space_group": "P-31c", "property": "Bader charges", "method": {"name": "r²SCAN+rVV10, with Bader's analysis of the density", "program": "our DFT code", "known_error": "In our tests on over 100 crystals, our DFT code's and VASP's mean charges of an element differed by 0.01 e in the median, and by about 0.3 e at most, in perchlorates, where our DFT code's match a calculation with all the electrons."}, "notes": ["A Bader charge is not an oxidation state: in a salt it's usually smaller, and in an alloy it also counts how the atoms share the space.", "Our own script averages the atoms' charges, and gives any maximum of the density on a bond between two like atoms of a non-metal or metalloid to those atoms.", "The remaining notes are on the crystal's structure and ground state.", "r²SCAN leaves the 4f electron of trivalent Ce at the Fermi level, which can make an insulator a metal. A partly filled 4f shell has several states in r²SCAN, and a calculation can end in one that is up to 0.1 eV per atom above the lowest.", "The gap of a halide in r²SCAN+rVV10 is typically 25 to 35% too narrow, by our tests."], "caution": "The crystal's structure or ground state is in some doubt; see the notes after the results.", "values": {"mean_charges_e": {"Rb": 0.86, "K": 0.86, "Ce": 2.06, "Br": -0.63}, "mean_basin_volumes_Å3": {"Rb": 29.5, "K": 22.4, "Ce": 18.7, "Br": 44.5}}, "structure": {"cell": {"a": 8.041, "c": 12.926}, "sites": [["Rb", "2b", 0, 0, 0], ["K", "2c", "1/3", "2/3", 0.25], ["Ce", "2d", "2/3", "1/3", 0.25], ["Br", "12i", 0.0443, 0.3888, 0.6262]], "relaxed_in": "r²SCAN+rVV10", "starting_structure": "a calculated one from the Alexandria database"}, "ground_state": {"method": "r²SCAN+rVV10", "program": "our DFT code", "energy_above_hull_meV_per_atom": 48, "magnetic_order": "none"}, "notes_on_the_results": {"notes": ["The basins leave out 7% of the cell, where the density is under 0.001 electrons per bohr³.", "The remaining notes are on the crystal's structure and ground state.", "Its Ce comes out tetravalent, with no moment, which is doubtful in a compound without N, O, F or Cl: in our tests Ce was trivalent in all 30 such compounds that had a gap and a measured structure, though most of their formulas ask for that. So the real crystal, if it exists, may have moments on Ce, and then a narrower gap or none, whatever the method's usual error."]}, "run_times": {"this_property": ["Our DFT code, r²SCAN+rVV10 single point with Bader charges (18 atoms, 75 k-points): 23 s on 16 vCPUs (Intel Xeon)."]}}